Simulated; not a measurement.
{"series": "Loss of OEt from B(OEt)Z2 as a radical, in the gas", "what_changes": "the ligand Z, which stays", "about": "These values are gathered from the members' own records, and the series may have further members that aren't given here. A pair of members is compared in the methods that have both. The methods disagree on it if two put it in opposite orders, each by more than any stated margin, and it's otherwise too close to tell if one is within that margin. Signs are counted likewise. A percentage is null where the mean size is within the margin. Agreement between methods doesn't show that they're right.", "quantities": [{"quantity": "the reaction's enthalpy at 298 K, in kJ/mol", "methods_and_checks": ["Single points, in Gaussian bases, on PBE0-D3(BJ) structures, with shared vibrational and spin–orbit terms. CCSD(T) is in a triple-zeta basis, with MP2's correction to quadruple zeta. A member may never have been made. The check that follows covers only the members that are marked as within it. On 36 measured main-group bond enthalpies (nearly all to H, halogens or alkyls, and none of them to Ga or In), ωB97M-V is off by a mean of 10 kJ/mol (3.1%), and passes the marks that were set beforehand."], "members": [{"member": "BH2(OEt) (Z = H)", "ωB97M-V": 587.4, "PBE0-D3(BJ)": 566.3, "r²SCAN-D4": 554.3, "ωB97M(2)": 590.2, "CCSD(T)": 588.4}, {"member": "BMe2(OEt) (Z = Me)", "ωB97M-V": 570.3, "PBE0-D3(BJ)": 543.4, "r²SCAN-D4": 531.9, "ωB97M(2)": 574.9, "CCSD(T)": 575.8}, {"member": "BCl2(OEt) (Z = Cl)", "ωB97M-V": 570.3, "PBE0-D3(BJ)": 542.6, "r²SCAN-D4": 529.4, "ωB97M(2)": 572.6, "CCSD(T)": 570.9}, {"member": "B(OEt)3 (Z = OEt, ethoxo)", "ωB97M-V": 566.2, "PBE0-D3(BJ)": 535.7, "r²SCAN-D4": 525.5, "ωB97M(2)": 565.3, "CCSD(T)": 568.9}], "agreement": {"margin": 4.0, "all methods": {"on_each_member's_sign": {"agree": 4, "disagree": 0}, "on_each_pair's_order": {"agree": 4, "disagree": 0, "too_close_to_tell": 2}}, "PBE0-D3(BJ) against ωB97M-V": {"on_each_member's_sign": {"agree": 4, "disagree": 0}, "on_each_pair's_order": {"agree": 5, "disagree": 0, "too_close_to_tell": 1}, "mean_difference": -26.5, "mean_absolute_difference_as_percent_of_the_mean_size": 4.6, "mean_absolute_difference_in_changes_between_members_as_percent_of_their_mean_size": 45.6}, "r²SCAN-D4 against ωB97M-V": {"on_each_member's_sign": {"agree": 4, "disagree": 0}, "on_each_pair's_order": {"agree": 4, "disagree": 0, "too_close_to_tell": 2}, "mean_difference": -38.3, "mean_absolute_difference_as_percent_of_the_mean_size": 6.7, "mean_absolute_difference_in_changes_between_members_as_percent_of_their_mean_size": 40.4}, "ωB97M(2) against ωB97M-V": {"on_each_member's_sign": {"agree": 4, "disagree": 0}, "on_each_pair's_order": {"agree": 5, "disagree": 0, "too_close_to_tell": 1}, "mean_difference": 2.2, "mean_absolute_difference_as_percent_of_the_mean_size": 0.5, "mean_absolute_difference_in_changes_between_members_as_percent_of_their_mean_size": 26.7}, "CCSD(T) against ωB97M-V": {"on_each_member's_sign": {"agree": 4, "disagree": 0}, "on_each_pair's_order": {"agree": 4, "disagree": 0, "too_close_to_tell": 2}, "mean_difference": 2.45, "mean_absolute_difference_as_percent_of_the_mean_size": 0.4, "mean_absolute_difference_in_changes_between_members_as_percent_of_their_mean_size": 25.8}}}, {"quantity": "the length of the bond that breaks, in Å", "methods_and_checks": ["Relaxed in PBE0-D3(BJ), in the DFT code. On 33 measured gas-phase bond lengths, PBE0-D3(BJ) is off by a mean of 0.009 Å (0.5%), and passes the marks that were set beforehand."], "members": [{"member": "BH2(OEt) (Z = H)", "PBE0-D3(BJ)": 1.338}, {"member": "BMe2(OEt) (Z = Me)", "PBE0-D3(BJ)": 1.361}, {"member": "BCl2(OEt) (Z = Cl)", "PBE0-D3(BJ)": 1.33}, {"member": "B(OEt)3 (Z = OEt, ethoxo)", "PBE0-D3(BJ)": 1.364}]}]}